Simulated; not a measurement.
{"formula": "Li4CuP6O18", "space_group": "P1", "property": "magnetic ground state among collinear orders", "method": {"name": "r²SCAN+U (U = 3 eV on Cu)", "program": "dft", "known_error": "It can choose the wrong order, or give one to a crystal that really has none, and on three antiferromagnets of divalent Cu in our tests, r²SCAN with a U made the strongest coupling 1.3 to 1.9 times the measured one. Its competing phases and elements may have used any of our builds. Put on one zero, their energies agreed within 0.13 meV per atom in nine of ten, but about one magnetic run in fifty ended in another state."}, "notes": ["The moments are spins alone, and a site's is that within a sphere whose radius is about 0.4 of its atom's shortest bond.", "A label such as O2 counts that element's sites, in the structure's order.", "In our tests on ten oxides and oxychlorides of divalent Cu, the gap in r²SCAN with a U missed measured ones by 0.4 eV on average, and was from 1.0 too narrow to 0.4 too wide."], "caution": "Some of these results are doubtful; see the notes after them.", "values": {"magnetic_order": "ferromagnetic", "kind_of_order_is_decided_in_this_method": false, "net_moment_μB_per_formula_unit": 1.0, "magnetisation_T": 0.03, "site_moments_μB": {"Cu": 0.75, "O2": 0.04, "O4": 0.04, "O5": 0.04, "O10": 0.04}}, "structure": {"cell": {"a": 7.273, "b": 7.503, "c": 8.052, "alpha": 100.55, "beta": 111.88, "gamma": 97.67}, "sites": [["Li", "1a", 0, 0, 0], ["Li", "1a", 0.0227, 0.7363, 0.2797], ["Li", "1a", 0.4887, 0.1087, 0.3372], ["Li", "1a", 0.7033, 0.0014, 0.6572], ["Cu", "1a", 0.2161, 0.6064, 0.5967], ["P", "1a", 0.172, 0.6423, 0.9756], ["P", "1a", 0.17, 0.0007, 0.7026], ["P", "1a", 0.2412, 0.4091, 0.2227], ["P", "1a", 0.4608, 0.3052, 0.7108], ["P", "1a", 0.569, 0.7069, 0.2702], ["P", "1a", 0.5917, 0.1171, 0.9946], ["O", "1a", 0.083, 0.7733, 0.0701], ["O", "1a", 0.0988, 0.6087, 0.7712], ["O", "1a", 0.1359, 0.4423, 0.0199], ["O", "1a", 0.1499, 0.5179, 0.3371], ["O", "1a", 0.1654, 0.8465, 0.5504], ["O", "1a", 0.2226, 0.2067, 0.2061], ["O", "1a", 0.2325, 0.192, 0.6571], ["O", "1a", 0.3562, 0.003, 0.8873], ["O", "1a", 0.4129, 0.7015, 0.063], ["O", "1a", 0.4422, 0.4976, 0.6966], ["O", "1a", 0.473, 0.5073, 0.2904], ["O", "1a", 0.5434, 0.8596, 0.4016], ["O", "1a", 0.5574, 0.2026, 0.6023], ["O", "1a", 0.5694, 0.3069, 0.9245], ["O", "1a", 0.6414, 0.1553, 0.1938], ["O", "1a", 0.7176, 0.0209, 0.9141], ["O", "1a", 0.767, 0.698, 0.2664], ["O", "1a", 0.9886, 1.0011, 0.7446]], "relaxed_in": "r²SCAN+U (U = 3 eV on Cu)", "starting_structure": "a calculated one from the Alexandria database"}, "ground_state": {"method": "r²SCAN+U", "program": "dft", "energy_above_hull_meV_per_atom": 37}, "notes_on_the_results": {"notes": ["The crystal's relaxation moved far from the starting structure.", "The magnetic order is undecided, since the lowest states are too close to rank with confidence. One of them has opposed spins and no net moment, and the values are for another. The spins lie 7.3 Å or more apart and hardly couple, so they would be paramagnetic at all but the lowest temperatures.", "This is the lowest state found from nine collinear starts. With the full k-points, and relaxed only where that promised a gain, the best other state, in which the share of Cu–Cu pairs that are opposed is all at 7.27 Å, none at 7.50 Å and none at 8.05 Å, lies within 0.1 meV per Cu of it.", "The electrons with a U may settle in several states, and this is the lowest that a search found in this cell."]}}